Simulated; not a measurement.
{"material": "amorphous SiO₂/largely crystalline HfO₂ with an oxide layer of 75% Gd and 25% Sr", "family": "dipole layers between amorphous silica and largely crystalline hafnia", "design": {"dopant": "Sr", "codopant": "Gd", "share": 75}, "added_cations_1e14_per_cm2": {"Gd": 5.44, "Sr": 1.81}, "method": "Learned potentials made this structure. NEP89 quenched the two films, and PET-MAD relaxed them, and then, with every mass set to 25 u, melted the middle of the stack at 5000 K, held it at 3200 K for 4.5 ps, cooled it to 1400 K in 9 ps and then to 100 K, and relaxed it. r²SCAN in VASP at 420 eV (PAW, Γ point, dipole correction) then relaxed it for up to 12 steps, towards 0.12 eV/Å. Atoms tagged 0 stayed where the potentials put them, and those tagged 2 moved as one body. A threshold shift is the vacuum step of a blank, which is the same stack with a layer of HfO₂, less this stack's. The learned potential is poor for open 4f shells, so it melted Y in place of Gd, and only the DFT relaxation tells the two apart. There Gd is trivalent, with its 4f electrons held in the core, so their levels are left out of the gap. Our DFT code has no PAW file of Eu, Gd or Yb with 4f in the core, so VASP calculated these cells. The undoped ones are our DFT code's.", "check_against_measurements": "This method missed its check: for six elements, differences between mean shifts were 0.32 V off, where 0.25 was allowed and predicting no change gives 0.44. That supports a large change's direction, and not its size. The other quantities are unchecked. Measured with Gd alone, in other stacks: about −0.35 V from a cap of unknown dose, though +0.11 V without the gate's silicon overlayer (Caraveo-Frescas et al., Applied Physics Letters, 2012). Measured with Sr alone, in other stacks: the most negative of five caps of unknown dose (Kirsch et al., Applied Physics Letters, 2008), whose shifts were 0.25 to 0.6 V in size (Sivasubramani et al., VLSI Symposium 2007).", "limits": "There is no silicon channel, gate metal or fixed charge, and the layer was put at the interface by hand. The potentials have no explicit long-range electrostatics. PET-MAD's energies favour large dipoles more than r²SCAN's do, so it probably exaggerates differences between layers. The slab's free faces can set its gap. The melt's height is fixed by an assumed volume for each oxide, which the added thickness mostly repeats.", "note": "This is one small glass. Its step scatters from glass to glass by 0.6 to 1.2 V, depending on the layer, so only the mean of many is a prediction. A state's shares are of its weight inside VASP's PAW spheres, and another division would give other shares.", "zero_of_the_shifts": "The blank only adds HfO₂ to HfO₂, which should shift nothing, yet its vacuum step lies 0.26 ± 0.05 V from that of the stack with no layer, for an unknown cause. So the zero of these shifts is unsure by about that much, and those from the blank were mostly more negative than the measured ones.", "threshold_shift_of_all_cells_V": {"mean": -0.618, "standard_error": 0.074, "cells": 128, "mean_from_the_stack_with_no_layer": -0.353}, "r2SCAN": {"vacuum_step_hafnia_less_silica_eV": -1.2, "slab_gap_eV": 4.431, "highest_filled_state_shares": {"Si": 0.0, "O": 0.95, "Hf": 0.05, "Sr": 0.0, "Gd": 0.0}, "lowest_empty_state_shares": {"Si": 0.0, "O": 0.2, "Hf": 0.65, "Sr": 0.0, "Gd": 0.15}, "threshold_shift_V": -0.344, "largest_force_left_eV_per_angstrom": 0.106, "dopants": {"Gd": {"effective_coordination_number": 5.11, "oxygen_bond_angstrom": 2.279, "share_of_its_oxygens_on_Si": 0.44, "share_of_its_oxygens_on_Hf": 0.66}, "Sr": {"effective_coordination_number": 5.88, "oxygen_bond_angstrom": 2.563, "share_of_its_oxygens_on_Si": 0.6, "share_of_its_oxygens_on_Hf": 0.4}}, "Si_O_Si_bridges": 42, "oxygens_on_one_Si": 12, "O_O_bonds": 0}, "structure_from_the_learned_potentials": {"cell_angstrom": [10.5, 10.5, 29.0], "elements": "Si O Si Si Si O O O O Si O O Si O O O O O Si O O Si O O Si Si O Si O Si O O O O Si O O Si O Si O O O Si Si O Si Si Si O Si O O O Si O O O O O O O O Si O O O O O Si O O Hf O Hf O O O O O O Hf O O O Hf Hf O Hf O O Hf Hf Hf O O Hf O Hf O O Hf Hf Hf O Hf O O O Hf O O Hf Hf Hf O O O O O O Hf O O Hf O O O O O O O O O O Hf O O Hf Hf O O O O Sr O O O O Gd O O O O Sr O Gd Gd Gd O O Gd Gd", "tags": "0000100111000100000111001101100111011011100001101100001110011011110010002212121222122121222221112111211221222211221221211221112222211111121111111111111111111111111", "positions_angstrom": [[8.664, 9.329, 6.251], [10.185, 8.838, 6.19], [7.684, 6.596, 6.104], [7.259, 2.282, 8.53], [8.286, 8.865, 11.486], [2.057, 10.131, 6.172], [5.978, 1.662, 7.736], [3.666, 5.032, 12.502], [4.224, 7.533, 11.938], [2.756, 2.361, 9.131], [9.453, 3.037, 5.257], [3.985, 9.291, 7.647], [4.941, 5.082, 6.277], [8.927, 10.431, 11.494], [10.035, 4.465, 7.506], [1.264, 8.725, 8.236], [8.048, 9.364, 7.771], [1.68, 3.224, 8.303], [7.469, 8.053, 8.571], [4.098, 9.972, 12.87], [3.305, 7.461, 9.282], [10.473, 6.734, 11.885], [6.226, 5.941, 5.761], [8.746, 0.332, 5.641], [5.236, 4.427, 9.261], [4.813, 6.043, 12.02], [8.416, 2.32, 7.415], [8.11, 1.375, 11.26], [4.086, 3.267, 9.492], [5.539, 1.998, 6.19], [4.389, 0.881, 5.92], [9.476, 5.413, 11.723], [0.336, 4.495, 9.925], [7.593, 1.28, 9.736], [3.386, 0.126, 6.962], [2.069, 1.838, 10.504], [9.042, 2.746, 11.23], [2.026, 5.938, 6.125], [6.986, 1.431, 12.388], [3.832, 9.074, 11.575], [6.714, 3.703, 9.137], [6.88, 1.986, 5.268], [7.811, 8.13, 5.503], [4.512, 8.522, 8.949], [0.859, 4.606, 8.42], [1.077, 0.764, 12.833], [1.777, 1.996, 12.088], [1.22, 8.806, 6.614], [10.088, 3.98, 11.256], [5.329, 5.408, 10.558], [9.922, 4.499, 5.877], [8.8, 5.603, 5.482], [1.813, 5.718, 7.726], [5.887, 7.891, 8.43], [6.165, 8.822, 17.069], [0.779, 3.396, 12.243], [7.052, 8.854, 12.449], [4.932, 5.23, 7.881], [3.539, 5.602, 5.659], [2.298, 9.139, 10.906], [3.06, 2.454, 12.922], [0.9, 5.006, 5.361], [4.774, 9.44, 10.263], [1.842, 8.111, 9.687], [8.043, 8.162, 10.061], [9.577, 8.091, 12.181], [4.967, 3.49, 5.966], [1.839, 7.519, 5.872], [10.492, 8.401, 15.011], [8.409, 1.913, 5.844], [7.998, 6.759, 7.719], [3.024, 1.074, 8.205], [6.267, 5.408, 22.217], [7.378, 3.658, 21.926], [4.992, 0.266, 19.38], [10.1, 0.156, 21.729], [4.655, 2.223, 18.171], [7.709, 1.909, 23.74], [9.665, 2.511, 17.75], [4.9, 1.906, 23.692], [10.099, 3.651, 21.725], [3.602, 0.156, 23.316], [1.821, 0.97, 17.293], [2.13, 0.155, 21.923], [7.38, 0.16, 21.927], [5.488, 2.835, 16.382], [1.015, 1.905, 22.206], [3.932, 4.961, 19.04], [1.017, 8.906, 22.208], [2.458, 8.907, 23.738], [2.457, 1.908, 23.732], [8.854, 3.656, 23.313], [1.016, 5.404, 22.207], [0.073, 6.533, 15.479], [7.364, 1.964, 16.766], [0.099, 6.736, 17.397], [6.267, 8.91, 22.215], [4.456, 4.76, 16.23], [0.488, 7.108, 19.243], [6.265, 5.579, 20.072], [4.851, 0.158, 21.732], [7.587, 6.164, 18.568], [2.768, 5.228, 17.333], [8.854, 0.158, 23.315], [7.711, 5.407, 23.743], [0.828, 2.535, 16.462], [10.152, 1.907, 23.685], [4.901, 5.407, 23.691], [2.129, 7.156, 21.925], [6.264, 1.909, 22.216], [3.186, 10.115, 19.51], [6.846, 3.953, 15.234], [3.603, 7.155, 23.317], [3.6, 3.656, 23.316], [1.337, 0.234, 19.04], [10.097, 7.155, 21.725], [4.9, 8.905, 23.688], [1.412, 3.895, 17.99], [2.458, 5.406, 23.737], [0.901, 1.899, 20.058], [2.377, 3.116, 15.447], [8.856, 7.156, 23.316], [7.71, 8.912, 23.742], [8.867, 7.483, 19.314], [10.497, 3.635, 19.444], [10.079, 4.265, 15.626], [4.849, 7.156, 21.732], [10.152, 5.404, 23.682], [4.849, 3.656, 21.733], [2.13, 3.658, 21.92], [10.152, 8.901, 23.684], [5.932, 7.327, 17.828], [0.77, 8.933, 20.027], [2.504, 6.976, 18.438], [6.163, 1.846, 20.142], [8.737, 0.53, 16.685], [8.014, 6.002, 16.529], [7.379, 7.159, 21.932], [8.376, 3.895, 16.7], [5.396, 3.669, 19.481], [0.754, 6.322, 13.237], [5.056, 9.87, 17.567], [1.978, 5.965, 15.589], [6.568, 4.181, 17.93], [2.879, 0.685, 14.717], [8.949, 4.701, 18.739], [5.128, 1.557, 14.921], [10.331, 1.067, 15.465], [0.808, 7.1, 10.487], [8.538, 9.54, 19.767], [8.131, 10.336, 14.903], [5.998, 8.451, 15.497], [5.956, 5.859, 13.157], [0.844, 5.351, 20.114], [5.444, 3.189, 12.946], [7.601, 9.463, 17.565], [6.089, 6.079, 15.32], [9.989, 10.047, 13.785], [2.114, 4.531, 13.784], [6.185, 9.146, 20.05], [9.867, 10.415, 18.346], [6.205, 10.198, 13.874], [4.412, 7.123, 19.54]]}, "structure_after_r2SCAN": {"cell_angstrom": [10.5, 10.5, 29.0], "elements": "Si O Si Si Si O O O O Si O O Si O O O O O Si O O Si O O Si Si O Si O Si O O O O Si O O Si O Si O O O Si Si O Si Si Si O Si O O O Si O O O O O O O O Si O O O O O Si O O Hf O Hf O O O O O O Hf O O O Hf Hf O Hf O O Hf Hf Hf O O Hf O Hf O O Hf Hf Hf O Hf O O O Hf O O Hf Hf Hf O O O O O O Hf O O Hf O O O O O O O O O O Hf O O Hf Hf O O O O Sr O O O O Gd O O O O Sr O Gd Gd Gd O O Gd Gd", "tags": "0000100111000100000111001101100111011011100001101100001110011011110010002212121222122121222221112111211221222211221221211221112222211111121111111111111111111111111", "positions_angstrom": [[8.664, 9.329, 6.251], [10.185, 8.838, 6.19], [7.684, 6.596, 6.104], [7.259, 2.282, 8.53], [8.302, 8.936, 11.459], [2.057, 10.131, 6.172], [5.978, 1.662, 7.736], [3.798, 5.177, 12.472], [4.283, 7.661, 11.905], [2.782, 2.378, 9.117], [9.453, 3.037, 5.257], [3.985, 9.291, 7.647], [4.941, 5.082, 6.277], [8.989, 10.488, 11.443], [10.035, 4.465, 7.506], [1.264, 8.725, 8.236], [8.048, 9.364, 7.771], [1.68, 3.224, 8.303], [7.469, 8.053, 8.571], [4.129, 10.119, 12.814], [3.303, 7.473, 9.304], [10.459, 6.806, 11.87], [6.226, 5.941, 5.761], [8.746, 0.332, 5.641], [5.257, 4.448, 9.253], [4.916, 6.188, 11.941], [8.416, 2.32, 7.415], [8.194, 1.438, 11.211], [4.109, 3.289, 9.478], [5.539, 1.998, 6.19], [4.389, 0.881, 5.92], [9.496, 5.457, 11.721], [0.39, 4.575, 9.934], [7.627, 1.282, 9.716], [3.386, 0.126, 6.962], [2.12, 1.887, 10.505], [9.149, 2.776, 11.154], [2.026, 5.938, 6.125], [7.078, 1.582, 12.333], [3.858, 9.193, 11.541], [6.729, 3.706, 9.142], [6.88, 1.986, 5.268], [7.811, 8.13, 5.503], [4.512, 8.522, 8.949], [0.859, 4.606, 8.42], [1.211, 0.884, 12.849], [1.884, 2.113, 12.084], [1.22, 8.806, 6.614], [10.148, 4.04, 11.255], [5.375, 5.493, 10.49], [9.922, 4.499, 5.877], [8.8, 5.603, 5.482], [1.813, 5.718, 7.726], [5.887, 7.891, 8.43], [6.308, 9.131, 16.963], [0.848, 3.485, 12.237], [7.054, 9.005, 12.4], [4.932, 5.23, 7.881], [3.539, 5.602, 5.659], [2.314, 9.202, 10.889], [3.171, 2.614, 12.88], [0.9, 5.006, 5.361], [4.779, 9.516, 10.207], [1.848, 8.153, 9.692], [8.051, 8.185, 10.056], [9.554, 8.141, 12.175], [4.967, 3.49, 5.966], [1.839, 7.519, 5.872], [10.53, 8.56, 14.955], [8.409, 1.913, 5.844], [7.998, 6.759, 7.719], [3.024, 1.074, 8.205], [6.403, 5.772, 22.055], [7.514, 4.022, 21.764], [5.114, 0.618, 19.25], [10.236, 0.52, 21.567], [4.767, 2.553, 18.066], [7.845, 2.273, 23.578], [9.773, 2.787, 17.646], [5.036, 2.27, 23.53], [10.235, 4.015, 21.563], [3.738, 0.52, 23.153], [1.945, 1.23, 17.203], [2.266, 0.519, 21.761], [7.516, 0.524, 21.765], [5.585, 3.136, 16.274], [1.151, 2.269, 22.044], [4.073, 5.3, 18.903], [1.153, 9.27, 22.046], [2.594, 9.271, 23.576], [2.593, 2.272, 23.57], [8.99, 4.02, 23.151], [1.152, 5.768, 22.045], [0.108, 6.7, 15.421], [7.462, 2.258, 16.689], [0.218, 6.908, 17.327], [6.403, 9.274, 22.053], [4.556, 5.049, 16.091], [0.648, 7.425, 19.11], [6.431, 5.908, 19.924], [4.987, 0.522, 21.57], [7.751, 6.458, 18.412], [2.876, 5.51, 17.226], [8.99, 0.522, 23.153], [7.847, 5.771, 23.581], [0.939, 2.79, 16.379], [10.288, 2.271, 23.523], [5.037, 5.771, 23.529], [2.265, 7.52, 21.763], [6.4, 2.273, 22.054], [3.331, 10.417, 19.39], [6.958, 4.201, 15.121], [3.739, 7.519, 23.155], [3.736, 4.02, 23.154], [1.473, 0.551, 18.952], [10.233, 7.519, 21.563], [5.036, 9.269, 23.526], [1.522, 4.182, 17.874], [2.594, 5.77, 23.575], [1.05, 2.247, 19.918], [2.531, 3.334, 15.426], [8.992, 7.52, 23.154], [7.846, 9.276, 23.58], [9.021, 7.764, 19.149], [10.615, 3.96, 19.31], [10.196, 4.454, 15.518], [4.985, 7.52, 21.57], [10.288, 5.768, 23.52], [4.985, 4.02, 21.571], [2.266, 4.021, 21.758], [10.288, 9.265, 23.522], [6.12, 7.628, 17.7], [0.9, 9.261, 19.892], [2.614, 7.294, 18.292], [6.296, 2.203, 19.999], [8.852, 0.839, 16.6], [8.21, 6.264, 16.359], [7.515, 7.523, 21.77], [8.481, 4.142, 16.593], [5.535, 4.027, 19.341], [0.76, 6.447, 13.216], [5.177, 10.16, 17.466], [2.043, 6.197, 15.517], [6.668, 4.524, 17.763], [2.991, 0.866, 14.733], [9.04, 4.958, 18.6], [5.226, 1.826, 14.856], [10.451, 1.311, 15.397], [0.796, 7.168, 10.484], [8.703, 9.825, 19.676], [8.21, 10.638, 14.845], [6.108, 8.736, 15.403], [6.123, 6.039, 13.007], [0.954, 5.677, 19.974], [5.567, 3.382, 12.874], [7.732, 9.782, 17.46], [6.224, 6.345, 15.179], [10.055, 10.216, 13.734], [2.203, 4.718, 13.741], [6.299, 9.498, 19.908], [10.013, 10.729, 18.233], [6.26, 10.435, 13.814], [4.551, 7.514, 19.373]]}, "run_times": ["melt and quench of 2 cells with the learned potential PET-MAD, 64 runs (163 atoms): 2,127 to 6,183 s each on 4 vCPUs (AMD EPYC, Intel Xeon).", "r²SCAN relaxation in VASP, 128 runs (163 atoms): 764 to 6,133 s each on 16 vCPUs (AMD EPYC, Intel Xeon).", "HSE06 single point in VASP, 4 runs (163 atoms): 1,410 to 1,821 s each on 16 vCPUs (AMD EPYC, Intel Xeon)."]}